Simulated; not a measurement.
{"step": "SiClI2* → SiClI* + I*", "face": "hexagonal MoSi₂(10-11)", "about": "Part of a network of reactions for the thermal atomic layer deposition of MoSi2 on itself. The slab was cut from the crystal at rev-vdW-DF2's lattice (a = 4.612, c = 6.600 Å), and is 6.8 Å thick, with its lowest 45% of atoms held and Si outermost. In rev-vdW-DF2 it had the lowest surface energy, by only 0.7%, of 24 endings of 6 low-index faces that aren't polar, each in its smallest cell, at chemical potentials midway between those of the film's equilibria with its two neighbouring solids. In rev-vdW-DF2's tests of this slab with Cl, CO and an adatom, a finer k-mesh than the energies' moved an energy of adsorption by up to 0.02 eV (1.5%), a wider cell (where the site was the same) by 0.02 eV (1.3%), and more held layers by 0.03 eV (2.0%), where the percentages are of those energies' mean size. The solid MoSi2 of a cycle's reactions is the usual form, against which this one's static energy is +0.028 eV an atom in rev-vdW-DF2. The film is taken to be this form of the crystal, though it may grow in another, or be amorphous.", "method": "Plane-wave PAW DFT in our DFT code. rev-vdW-DF2 made the structures and vibrations, from starts that learned potentials proposed, and r²SCAN+rVV10, optB88-vdW and RPBE are single points on those structures. optB88-vdW is close kin to rev-vdW-DF2, so their agreement shows little, and RPBE has no dispersion, so it binds large fragments too weakly. A star marks what is adsorbed. Each fragment is alone in its cell on a clean face, where a film that grows is crowded and rough. Energies are electronic, with no zero-point energy unless they say so. The slab is Mo18Si42, with its lowest 27 atoms held, in a cell of 1.07 nm² by 22.5 Å, with a dipole correction. Its k-mesh is 2×2 shifted for structures and 3×3 for energies, which are extrapolated from a Gaussian smearing of 0.2 eV. Each energy had a search for lower electronic states. rev-vdW-DF2's also tested for a magnet, and the other methods have spin only where it found one. Wavenumbers are with the slab held still, so by the reduced mass the stretch of a bond to one of its atoms is too low, by up to about half where that atom is much the lighter. Reactants and products are each at their lowest found, and apart, from runs that aren't among those timed here. Atoms count as bonded within 1.22 times the sum of their covalent radii plus 0.1 Å, and hollows of different stacking aren't told apart.", "search": "The learned potential PET-MAD began 18 scans and 40 guesses with the bonds half made, and refined the lowest, which it also tried at 24 other places. Another learned potential climbed from 32 copies of the lowest tops. DFT tried 2 of the lowest paths, and a lower one may exist. Moves between sites and conformers are taken to be faster than the step. One calculator jumped between all these structures, which is the likely cause of any warning on its trajectory's energy.", "known_errors": ["Against 15 barriers of small molecules on Ru, Rh, Ir and NiAl, derived from measurements (three are those of functionals that match molecular beams, one of them RPBE), the mean absolute error was 0.41 eV (46% of the mean size) in rev-vdW-DF2, 0.50 (55%) in r²SCAN+rVV10, 0.35 (39%) in optB88-vdW and 0.16 (18%) in RPBE. On average rev-vdW-DF2 put the 7 from the gas 0.56 eV (77%) too low, the 5 splittings on the surface 0.29 eV (31%) too low and the 3 recombinations 0.28 eV (22%) too high. In rev-vdW-DF2, 29 differences between them of over 0.2 eV (0.87 on average) were 58% off, and 86% had the right sign. So rev-vdW-DF2 missed our pass mark (0.2 eV and 25%, with differences under 50% off and 85% right in sign). RPBE met it. Trends between faces are barely tested. No measured case had a halogen, a precursor or a large ligand, or was on Mo or a silicide.", "A random 162 steps were searched again on PET-MAD alone, about three times as hard and from another seed. In rev-vdW-DF2 its top was over 0.1 eV lower (about 14% of a typical barrier) in 24, and that much higher in 11. Only 10 of the lower ones were converged saddles that lead to the products, and those were at most 0.5 eV lower.", "As a test of the program alone, VASP made r²SCAN+rVV10 single points on the same structures for 1099 steps of smaller fragments without spin. Its barriers differed from our DFT code's by a mean 0.004 eV (0.6% of their mean size), and by at most 0.03."], "outcome": "The top is a saddle that was converged on DFT's forces, with a negative curvature along its mode. DFT relaxations from its two sides gave the structures before and after it. Those could stop at 0.05 eV/Å, so either may be a shelf and no true minimum.", "top_above_the_reactants_eV": {"r²SCAN+rVV10": 0.11, "optB88-vdW": 0.09, "RPBE": 0.07}, "reaction_energy_eV": {"rev-vdW-DF2": -0.92, "r²SCAN+rVV10": -0.99, "optB88-vdW": -0.87, "RPBE": -0.79, "range": "0.20 eV, 22% of their mean size (0.12 eV without RPBE)", "signs": "agree"}, "rates": {"about": "By transition-state theory, at kT/h over the highest in free energy of the top and the two sides, with no tunnelling, diffusion or count of equivalent paths. Where two fragments meet, a constant is per site, and is to be multiplied by both coverages. The adsorbate's atoms vibrate harmonically on a rigid slab, with imaginary modes and those under 50 cm⁻¹ raised to that, which understates the entropy of what is loosely bound.", "°C": [200, 300, 400], "forward": {"rev-vdW-DF2_zero_point_change_to_the_top_eV": -0.01, "rev-vdW-DF2_prefactor_over_the_top_at_300_°C_per_s": "4.8e+12", "log10_rate_constant_per_s": {"rev-vdW-DF2": [11.9, 12.1, 12.2], "r²SCAN+rVV10": [11.6, 11.8, 12.0], "optB88-vdW": [11.8, 12.0, 12.1], "RPBE": [12.0, 12.2, 12.2], "range": [0.4, 0.4, 0.2], "range_without_RPBE": [0.3, 0.3, 0.2]}}, "backward": {"rev-vdW-DF2_zero_point_change_to_the_top_eV": -0.01, "rev-vdW-DF2_prefactor_over_the_top_at_300_°C_per_s": "4.8e+12", "log10_rate_constant_per_s": {"rev-vdW-DF2": [2.0, 3.9, 5.2], "r²SCAN+rVV10": [1.1, 3.1, 4.6], "optB88-vdW": [2.5, 4.3, 5.6], "RPBE": [3.5, 5.1, 6.3], "range": [2.4, 2.0, 1.7], "range_without_RPBE": [1.4, 1.2, 1.0]}}}, "in_rev-vdW-DF2": {"apart": {"SiClI2*": "Si to 1 Si; I to 1 Mo and 1 Si", "SiClI*": "Si to 1 Mo and 1 Si; I to 1 Si", "I*": "I to 1 Mo and 1 Si"}, "along_the_path": {"before": {"eV_against_the_top_on_the_structures_mesh": -0.09, "parting_Si2–I3_Å": 2.69, "bonded": "Si to 1 Si; I to 1 Mo and 1 Si"}, "top": {"eV_against_the_top_on_the_structures_mesh": 0.0, "parting_Si2–I3_Å": 3.03, "bonded": "Si to 1 Si; I to 1 Mo and 1 Si"}, "after": {"eV_against_the_top_on_the_structures_mesh": -0.49, "parting_Si2–I3_Å": 4.07, "bonded": "Si to 2 Si; I to 1 Mo and 1 Si"}}, "at_the_top": {"bonds_to_the_slab_Å": {"Si2–Si(s)": [2.34], "I3–Si(s)": [2.73], "I3–Mo(s)": [2.95]}, "own_bonds_Å": {"Cl1–Si2": 2.07, "Si2–I3": 3.03, "Si2–I4": 2.47}, "bader_charge_e": -0.42, "bader_charges_e": {"Cl1": -0.73, "Si2": 1.03, "I3": -0.32, "I4": -0.41}, "work_function_eV": {"clean": 5.07, "with_it": 4.82}, "d_band_centre_of_the_bonded_atoms_when_clean_eV": -0.1, "largest_move_of_a_slab_atom_Å": 0.96, "wavenumbers_cm-1": "113i 28 29 59 60 82 83 103 115 177 371 513", "structure_Å": "Cl1 0.00 0.00 2.72; Si2 -1.77 -0.12 1.64; I3 -2.17 2.89 1.52; I4 -3.55 -0.79 3.21; Si(s) -2.28 -0.28 -0.64; Mo(s) -1.48 3.86 -1.17; Si(s) -4.49 2.24 0.24"}}, "doubts": ["Some of these results are doubtful; see the notes after them."], "notes_on_the_results": {"doubts": ["SiClI2* moves an atom of the slab by 1.09 Å, so it doesn't simply lie on the face as that was cut.", "SiClI* moves an atom of the slab by 0.87 Å, so it doesn't simply lie on the face as that was cut.", "I* moves an atom of the slab by 0.85 Å, so it doesn't simply lie on the face as that was cut.", "The top moves an atom of the slab by 0.96 Å, so it doesn't simply lie on the face as that was cut."]}, "run_times": ["a search for a fragment's poses with the learned potential PET-MAD (64 atoms): 402 s on 16 vCPUs (Intel Xeon).", "a search for a step's saddles with the learned potential PET-MAD (64 atoms): 545 s on 16 vCPUs (Intel Xeon).", "rev-vdW-DF2 search for a saddle and its ends in our DFT code, with the learned potential PET-MAD choosing the steps, 2 runs (64 atoms): 224 to 319 s each on 16 vCPUs (Intel Xeon).", "rev-vdW-DF2 relaxation of a slab in our DFT code (60 atoms): 35 s on 16 vCPUs (Intel Xeon).", "rev-vdW-DF2 single point on a slab in our DFT code, with a search for lower electronic states, 3 runs (60 to 64 atoms): 17 to 302 s each on 16 vCPUs (AMD EPYC, Intel Xeon).", "r²SCAN+rVV10 single point on a slab in our DFT code, with a search for lower electronic states, 2 runs (60 to 64 atoms): 61 to 207 s each on 16 vCPUs (AMD EPYC, Intel Xeon).", "optB88-vdW single point on a slab in our DFT code, with a search for lower electronic states, 2 runs (60 to 64 atoms): 23 to 101 s each on 16 vCPUs (AMD EPYC, Intel Xeon).", "RPBE single point on a slab in our DFT code, with a search for lower electronic states, 2 runs (60 to 64 atoms): 21 to 34 s each on 16 vCPUs (Intel Xeon).", "searches for saddles and their ends with a learned potential, and not DFT (64 atoms): 17 s on one shared H100.", "rev-vdW-DF2 force constants of an adsorbate by finite differences in our DFT code (64 atoms): 1,257 s on 16 vCPUs (Intel Xeon)."]}